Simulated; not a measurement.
{"formula": "CaLaGaO4", "space_group": "Pnma", "property": "band gap", "method": {"name": "HSE06, without phonons or spin–orbit coupling, but for the values that name the coupling", "program": "dft"}, "notes": ["Coordinates of k are in the reciprocal axes of the conventional cell.", "The remaining notes are on the crystal's structure and ground state.", "A measured crystal that otherwise matches it is reported with a distortion to a lower symmetry, which the calculated one lacks."], "caution": "The crystal's structure or ground state is in some doubt; see the notes after the results.", "values": {"band_gap_eV": 5.14, "gap_type": "indirect", "valence_top_at": "zone-boundary point k = (0.5, 0, 0.5)", "conduction_bottom_at": "Γ", "least_direct_gap_eV": 5.18, "least_direct_gap_at": "Γ", "band_gap_with_spin_orbit_eV": 5.14}, "structure": {"cell": {"a": 11.805, "b": 6.864, "c": 5.343}, "sites": [["Ca", "4a", 0, 0, 0], ["La", "4c", 0.2201, 0.25, 0.4874], ["Ga", "4c", 0.4107, 0.25, 0.9315], ["O", "4c", 0.0521, 0.25, 0.7263], ["O", "4c", 0.4098, 0.25, 0.271], ["O", "8d", 0.1611, 0.54, 0.2704]], "relaxed_in": "r²SCAN", "starting_structure": "a measured one from the Crystallography Open Database"}, "ground_state": {"method": "r²SCAN", "program": "dft", "energy_above_hull_meV_per_atom": 0, "band_gap_eV": 4.07, "magnetic_order": "none"}, "notes_on_the_results": {"notes": ["Spin–orbit coupling doesn't change the gap in r²SCAN on this structure, and so is taken not to change HSE06's.", "The remaining notes are on the crystal's structure and ground state.", "The crystal's relaxation began in space group Pna2_1 with 28 atoms in the primitive cell, and ended within 0.03 Å of the higher symmetry of space group Pnma.", "Learned potentials relaxed some other structures of this formula and put them higher, and DFT didn't calculate them, so one may still be lower."], "on_the_method": {"known_error": "In our tests on crystals other than halides to which it gave 4 to 6 eV, HSE06 missed 14 measured band gaps by 0.4 eV on average, nearly always too narrow, and 28 edges of absorption by as much, either way."}}, "run_times": {"this_property": ["HSE06 single point with band energies (28 atoms, 18 k-points, bands at 1 k-point): 2.0 min on 16 vCPUs (AMD EPYC).", "r²SCAN+SOC single point with band energies (28 atoms, 24 k-points, with a search for the band edges over many further k-points): 15 min on 16 vCPUs (AMD EPYC).", "Together these used 4.5 vCPU-hours.", "Of these, the runs added for a study of the band edges with spin–orbit coupling (methods run: r²SCAN+SOC) used 4.0 vCPU-hours.", "A calculation may also rest on runs that weren't added for it."]}}